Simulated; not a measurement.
{"formula": "Sn3Sb2Te", "space_group": "Fddd", "property": "plasma frequency and Fermi velocity", "method": {"name": "r²SCAN+rVV10", "program": "The DFT code and BoltzTraP2 26.3.1", "known_error": "In our tests on 28 metals, its plasma frequencies missed the measured ones by 13% in the median and were mostly too high, most of all in the magnets Fe and FeSn, at 1.7 and 2.6 times the measured."}, "notes": ["BoltzTraP2 interpolated the bands from 15319 irreducible k-points. The sums over the Fermi surface are at 300 K, without spin–orbit coupling. The plasma frequency is Drude's, unscreened. All electrons are taken to have one mean free path λ, which isn't calculated. Correlations that make electrons heavier are left out."], "structure": {"origin_choice": 2, "cell": {"a": 8.702, "b": 12.34, "c": 26.093}, "sites": [["Sn", "16e", 0.3655, 0.125, 0.125], ["Sn", "32h", 0.1201, 0.3706, 0.2066], ["Sb", "16g", 0.125, 0.125, 0.04], ["Sb", "16g", 0.125, 0.125, 0.3766], ["Te", "16g", 0.125, 0.125, 0.5415]], "relaxed_in": "r²SCAN+rVV10", "starting_structure": "a calculated one from the Alexandria database"}, "values": {"plasma_frequency_eV": 6.62, "rms_fermi_velocity_1e5_m_per_s": 9.87, "resistivity_times_mean_free_path_1e-16_ohm_m2": 11.9, "lowest_plasma_frequency_eV": 6.43, "highest_plasma_frequency_eV": 6.73, "resistivity_times_mean_free_path_along_best_axis_1e-16_ohm_m2": 11.7, "resistivity_times_mean_free_path_along_worst_axis_1e-16_ohm_m2": 12.1}, "ground_state": {"method": "r²SCAN+rVV10", "program": "dft", "energy_above_hull_meV_per_atom": 24, "magnetic_order": "none"}, "notes_on_the_results": {"notes": ["The plasma frequency is 6.73 eV along a, 6.69 along c and 6.43 along b, with a root mean square of 6.62. On their own k-mesh, these sums have 0.50 states per eV and atom at the Fermi level.", "The resistivity times λ is 11.7 × 10⁻¹⁶ Ω m² along a, 11.9 along c and 12.1 along b, with a harmonic mean of 11.9."]}, "run_times": {"this_property": ["r²SCAN+rVV10 single point with band energies, 36 runs (24 atoms, 96 k-points): from 46 s (bands at 30 k-points) to 13 min (bands at 1,073 k-points) on 16 vCPUs, summing to 3.4 h.", "BoltzTraP2, band interpolation and Boltzmann transport, 6 runs (24 atoms, 10 bands): from 4 s (30 irreducible k-points) to 44 s (2,643 irreducible k-points) on 4 vCPUs, summing to 80 s.", "BoltzTraP2, band interpolation and Boltzmann transport, 2 runs (24 atoms, 10 bands): 3.2 min (7,510 irreducible k-points) and 13 min (15,319 irreducible k-points) on 32 vCPUs (AMD EPYC).", "Together these used 63 vCPU-hours."]}}